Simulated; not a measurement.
{"film": "amorphous In–Ga oxide (In:Ga = 1:5)", "defect": "none", "method": "Plane-wave PAW DFT in VASP 6.6.1, with the potentials In_d, Ga_d_GW, Zn, O and H, at 450 eV, in a periodic amorphous cell of about 72 metal atoms, made self-consistent at the one k-point (¼, ¼, ¼). Each run begins with a rough one in PBEsol, which in a charged cell gives a BRMIX warning, as it starts from neutral atoms. Every run is a single point at a structure that r²SCAN relaxed in our DFT code, in a cell that a learned potential had quenched. r²SCAN and LAK are meta-GGAs, and HSE06 is a screened hybrid. A shift is a core electron's binding energy, as XPS sees it, less its element's mean in the perfect cell. An initial-state shift has no hole, and is that of the depth of r²SCAN's 1s level, for the metals too. A shift with the hole comes from the cost in total energy of taking an electron from one atom's O 1s, In 3d, Ga 2p or Zn 2p shell and out of the cell, while the valence electrons relax, without spin, and the atoms and the other core electrons are held. That cost less the 1s level's depth is set against its mean over eight O, or two atoms of that metal, drawn at random from the perfect cell, and the difference is added to the initial-state shift. So a cell's drawn atoms of one element have the same mean shift in every method, and the methods' agreement on the metals is partly by construction. The crystals were relaxed in r²SCAN in VASP, and then run likewise. In, Ga and Zn count as bonded to O within 2.65, 2.35 and 2.5 Å, and to H within 2.45, 2.2 and 2.25, and H to O within 1.3.", "film's_making": "The film is modelled by 8 cubic, periodic and stoichiometric cells of 180 atoms, with no surface and no hydrogen of their own. A learned potential cooled each from a melt, at 10 K/ps from 1,900 to 700 K, at no pressure. r²SCAN relaxed the cells to zero pressure, though a cube keeps a shear stress of about 1 GPa, and aged them: it put a vacancy (neutral, and +2) or a proton at each O, or a hydride beside each metal atom, relaxed, undid that and relaxed again, and kept any form that was over 0.04 eV lower with no O–O or metal–metal bond. A wider search can still find lower ones. A sputtered or ALD film isn't made so, and its structure may differ.", "known_errors": "An initial-state shift can have the wrong sign beside a defect: in our first 450 or so defects, r²SCAN's hole added 0.4 to 1.0 eV at a hydroxyl, and took 0.3 to 1.0 eV from a metal with trapped electrons, 0.2 ± 0.1 from a hydride's metal and 0.1 ± 0.2 from an O beside a vacancy. Beside a charged defect that was alone, with no free carriers, the shifts would be roughly 0.2 eV higher for each positive charge and lower for each negative one, which can be 100% of them, and that isn't added. The few drawn atoms leave the zero of the shifts with a hole unsure by about 0.04 eV, or 8% of a shift of 0.5 eV. In five defects' cells, a cutoff of 600 eV or four k-points moved r²SCAN's shifts by at most 0.01 eV, or 2% of their mean size. Between gases, such shifts were within about 5% of those of PySCF with all electrons, though each metal had only two or three gases. No larger cell was tried, and no second code has repeated a film.", "lab_check": "Against hydroxyls' measured O 1s shifts in eight crystalline hydroxides and oxyhydroxides, r²SCAN's were 14% (0.16 eV) off on average, mostly too small, which passes our bar of 25%. LAK's and HSE06's were 12% off. In amorphous InGaZnO₄, ZnGa₂O₄ and ZnAl₂O₄, seven separations of O 1s from a metal's line, less the same in that metal's own oxide, were 92% (0.23 eV) off in r²SCAN, which misses that bar, though the sources themselves scatter by 0.1 to 0.3 eV. The shifts of metal–metal bonds in GaSe and InSe had the right sign and were 33% too small, but are too few for a test. No shift at a vacancy or a hydride was checked.", "series": "XPS shifts: perfect cells of amorphous In–Ga oxide (In:Ga = 1:5)", "cell": {"name": "cell 2", "atoms": "In12 Ga60 O108", "side_Å": 12.98, "film's_density_g/cm³": 5.5}, "atoms": [{"line": "In 3d of atom 0", "neighbours": "O at 2.00, 2.02, 2.13, 2.22, 2.55 and 2.57 Å; nearest metal Ga at 3.17 Å", "initial-state_shift_in_r²SCAN_eV": 0.06, "shift_with_the_hole_eV": {"r²SCAN": 0.07, "LAK": 0.07, "HSE06": 0.07}}, {"line": "In 3d of atom 9", "neighbours": "O at 2.13, 2.13, 2.18, 2.20, 2.21 and 2.64 Å; nearest metal Ga at 3.04 Å", "initial-state_shift_in_r²SCAN_eV": 0.4, "shift_with_the_hole_eV": {"r²SCAN": 0.38, "LAK": 0.39, "HSE06": 0.39}}, {"line": "Ga 2p of atom 31", "neighbours": "O at 1.92, 1.95, 1.97, 1.99, 2.10 and 2.32 Å; nearest metal Ga at 3.13 Å", "initial-state_shift_in_r²SCAN_eV": 0.3, "shift_with_the_hole_eV": {"r²SCAN": 0.3, "LAK": 0.33, "HSE06": 0.3}}, {"line": "Ga 2p of atom 33", "neighbours": "O at 1.84, 1.86, 1.86 and 1.89 Å; nearest metal Ga at 3.00 Å", "initial-state_shift_in_r²SCAN_eV": 0.14, "shift_with_the_hole_eV": {"r²SCAN": 0.14, "LAK": 0.11, "HSE06": 0.14}}, {"line": "O 1s of atom 75", "neighbours_(and_how_many_O_each_metal_has)": "Ga at 1.83 Å (5 O), Ga at 1.89 Å (4 O), Ga at 1.99 Å (6 O)", "initial-state_shift_in_r²SCAN_eV": -0.36, "shift_with_the_hole_eV": {"r²SCAN": -0.34, "LAK": -0.34, "HSE06": -0.35}}, {"line": "O 1s of atom 97", "neighbours_(and_how_many_O_each_metal_has)": "Ga at 1.83 Å (4 O), Ga at 1.88 Å (4 O), Ga at 2.14 Å (5 O)", "initial-state_shift_in_r²SCAN_eV": 0.09, "shift_with_the_hole_eV": {"r²SCAN": 0.12, "LAK": 0.11, "HSE06": 0.12}}, {"line": "O 1s of atom 113", "neighbours_(and_how_many_O_each_metal_has)": "Ga at 1.84 Å (4 O), Ga at 1.85 Å (5 O), Ga at 1.95 Å (5 O)", "initial-state_shift_in_r²SCAN_eV": 0.33, "shift_with_the_hole_eV": {"r²SCAN": 0.41, "LAK": 0.41, "HSE06": 0.43}}, {"line": "O 1s of atom 119", "neighbours_(and_how_many_O_each_metal_has)": "Ga at 1.85 Å (5 O), In at 2.04 Å (6 O), In at 2.24 Å (6 O)", "initial-state_shift_in_r²SCAN_eV": -0.7, "shift_with_the_hole_eV": {"r²SCAN": -0.88, "LAK": -0.87, "HSE06": -0.88}}, {"line": "O 1s of atom 120", "neighbours_(and_how_many_O_each_metal_has)": "Ga at 1.84 Å (4 O), Ga at 1.90 Å (5 O), Ga at 2.00 Å (5 O)", "initial-state_shift_in_r²SCAN_eV": -0.01, "shift_with_the_hole_eV": {"r²SCAN": 0.01, "LAK": 0.0, "HSE06": 0.0}}, {"line": "O 1s of atom 160", "neighbours_(and_how_many_O_each_metal_has)": "Ga at 1.86 Å (4 O), Ga at 1.88 Å (5 O), Ga at 2.10 Å (5 O)", "initial-state_shift_in_r²SCAN_eV": -0.11, "shift_with_the_hole_eV": {"r²SCAN": -0.19, "LAK": -0.21, "HSE06": -0.19}}, {"line": "O 1s of atom 164", "neighbours_(and_how_many_O_each_metal_has)": "Ga at 1.80 Å (4 O), Ga at 1.91 Å (6 O), Ga at 1.94 Å (6 O)", "initial-state_shift_in_r²SCAN_eV": -0.5, "shift_with_the_hole_eV": {"r²SCAN": -0.36, "LAK": -0.37, "HSE06": -0.38}}, {"line": "O 1s of atom 167", "neighbours_(and_how_many_O_each_metal_has)": "Ga at 1.85 Å (4 O), Ga at 1.86 Å (4 O), In at 2.16 Å (5 O)", "initial-state_shift_in_r²SCAN_eV": 0.08, "shift_with_the_hole_eV": {"r²SCAN": 0.06, "LAK": 0.09, "HSE06": 0.07}}], "initial-state_shifts_of_all_its_atoms_in_r²SCAN_eV": {"In": {"atoms": 12, "standard_deviation": 0.22, "least": -0.42, "most": 0.4, "mean_by_neighbours,_where_three_or_more_have_them": {"the 3 with 5 O": 0.04, "the 9 with 6 O": -0.01}}, "Ga": {"atoms": 60, "standard_deviation": 0.2, "least": -0.41, "most": 0.42, "mean_by_neighbours,_where_three_or_more_have_them": {"the 34 with 4 O": 0.05, "the 20 with 5 O": -0.04, "the 6 with 6 O": -0.12}}, "O": {"atoms": 108, "standard_deviation": 0.34, "least": -0.85, "most": 1.13, "mean_by_neighbours,_where_three_or_more_have_them": {"the 54 with Ga3": 0.05, "the 6 with In2Ga": -0.33, "the 9 with In2Ga2": 0.14, "the 31 with InGa2": -0.05, "the 5 with InGa3": -0.07}}}, "mean_binding_energy_of_O_1s_less_a_metal_line's,_less_the_same_in_its_crystalline_oxide_eV": {"In 3d, against In₂O₃": {"r²SCAN": 0.29, "LAK": 0.3, "HSE06": 0.26}, "Ga 2p, against β-Ga₂O₃": {"r²SCAN": -0.14, "LAK": -0.15, "HSE06": -0.15}}, "mean_seconds_for_one_hole_on_16_vCPUs,_with_the_last_two_starting_from_r²SCAN's_orbitals": {"the start in PBEsol": 421, "r²SCAN": 615, "LAK": 518, "HSE06": 2953}, "run_times": ["r²SCAN ground state, with core levels and field gradients, in VASP (180 atoms): 622 s on 16 vCPUs (Intel Xeon).", "single points with a core hole in r²SCAN, then LAK, then HSE06, in VASP, 12 runs (180 atoms): 2,948 to 8,637 s each on 16 vCPUs (AMD EPYC, Intel Xeon).", "LAK ground state, with core levels and field gradients, in VASP (180 atoms): 851 s on 16 vCPUs (AMD EPYC).", "HSE06 ground state, with core levels and field gradients, in VASP (180 atoms): 3,797 s on 16 vCPUs (AMD EPYC)."]}